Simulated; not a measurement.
{"formula": "SnSiO3", "space_group": "P2/c", "property": "lattice thermal conductivity", "of": {"temperature_K": 600}, "method": {"name": "the phonons' Boltzmann equation with three-phonon, four-phonon and isotope scattering, and wave-like tunnelling between branches, on forces from r²SCAN", "program": "The DFT code, phono3py 4.13 and FourPhonon 1.3, with our own scripts for the force constants", "known_error": "In our test of r²SCAN near 300 K on 7 crystals with such strongly damped phonons, it was typically a factor of 1.4 from the measured value, and mostly too low."}, "notes": ["The crystal is taken as perfectly ordered, and any mixing of its elements on one kind of site, as in a solid solution, would usually lower the conductivity, and greatly if their masses differ widely.", "The conductivity is a mean over directions, for the perfect lattice as it is at 0 K, whether or not that survives to this temperature.", "The force constants were fitted to the forces in 70 randomly displaced supercells, with Born charges found by perturbation theory with r²SCAN.", "The strongest bonds set the cubic forces' share, which says little of a loosely held atom.", "The carriers' medians are weighted by the heat that each mode carries, and that of the free path needn't be the product of the other two. These medians follow whichever modes still carry the heat, so more scattering can raise them.", "Branches are counted from the lowest at each wavevector.", "The phonons' mesh has 63 wavevectors, and a listed mode's share of the heat is that of all its equivalent wavevectors together. The modes nearest Γ also stand for the longer waves that the mesh misses, so their shares, and those of the lowest frequencies, depend on the mesh. The four-phonon rates are sampled at random, so the lifetime and share of a mode that is scattered mostly that way can be far off.", "Tunnelling between branches is in the conductivity, and is left out of the shares of the heat and of the medians.", "An element's sites are numbered in the order in which the structure lists them.", "Wavevectors q are in the reciprocal axes of the conventional cell.", "The values leave out spin–orbit coupling.", "The remaining notes are on the crystal's structure and ground state.", "The gap in r²SCAN is typically 20 to 30% too narrow, by our tests."], "caution": "Some of these results are doubtful; see the notes after them.", "values": {"conductivity_W_per_m_K": 0.93, "conductivity_by_axis_W_per_m_K": {"a": 0.86, "b": 0.97, "c": 0.94}, "principal_conductivities_W_per_m_K": [0.86, 0.97, 0.97], "isotopically_pure_conductivity_W_per_m_K": 0.94, "conductivity_in_100_nm_grains_W_per_m_K": 0.91, "conductivity_by_axis_within_one_100_nm_grain_W_per_m_K": {"a": 0.85, "b": 0.93, "c": 0.92}, "frequency_below_which_heat_is_carried_in_100_nm_grains_cm-1": {"50%": 48, "90%": 500}, "percent_of_heat_by_the_lowest_three_branches_in_100_nm_grains": 39, "lattice_thermal_diffusivity_mm2_per_s": 0.38, "isochoric_heat_capacity_MJ_per_m3_K": 2.47, "heat_carriers": {"median_free_path_nm": 1.8, "median_speed_km_per_s": 1.5, "median_lifetime_ps": 1.4, "percent_of_heat_capacity_that_carries_half_the_heat": 0.93}, "frequency_below_which_heat_is_carried_cm-1": {"50%": 45, "90%": 479}, "percent_of_heat_by_frequency_cm-1": {"0 to 100": 66, "100 to 200": 9, "200 to 300": 7, "300 to 400": 4, "400 to 500": 5, "500 to 600": 2, "600 to 700": 3, "over 700": 5}, "percent_of_heat_by_branch": {"1": 20, "2": 19, "3": 4, "4": 1, "5": 2, "6": 10, "7 to 180": 45}, "modes_that_carry_the_most_heat": [{"branch": 1, "at": "q = (0, 1/7, 0)", "equivalent_wavevectors": 2, "frequency_cm-1": 16, "speed_km_per_s": 2.3, "lifetime_ps": 21, "percent_of_heat": 7.6}, {"branch": 2, "at": "q = (0, 1/7, 0)", "equivalent_wavevectors": 2, "frequency_cm-1": 19, "speed_km_per_s": 2.7, "lifetime_ps": 12, "percent_of_heat": 6.1}, {"branch": 6, "at": "q = (1/3, 0, −1/3)", "equivalent_wavevectors": 2, "frequency_cm-1": 40, "speed_km_per_s": 3.2, "lifetime_ps": 3.6, "percent_of_heat": 4.3}, {"branch": 1, "at": "q = (0, 1/7, 1/3)", "equivalent_wavevectors": 4, "frequency_cm-1": 30, "speed_km_per_s": 2.1, "lifetime_ps": 4.8, "percent_of_heat": 3.9}, {"branch": 2, "at": "q = (0, 0, 1/3)", "equivalent_wavevectors": 2, "frequency_cm-1": 27, "speed_km_per_s": 2.4, "lifetime_ps": 5.6, "percent_of_heat": 3.5}, {"branch": 2, "at": "q = (1/3, 1/7, −1/3)", "equivalent_wavevectors": 4, "frequency_cm-1": 33, "speed_km_per_s": 2.3, "lifetime_ps": 3.2, "percent_of_heat": 3.1}, {"branch": 1, "at": "q = (0, 0, 1/3)", "equivalent_wavevectors": 2, "frequency_cm-1": 25, "speed_km_per_s": 1.7, "lifetime_ps": 6.7, "percent_of_heat": 2.3}, {"branch": 3, "at": "q = (0, 1/7, 0)", "equivalent_wavevectors": 2, "frequency_cm-1": 33, "speed_km_per_s": 4.1, "lifetime_ps": 2.0, "percent_of_heat": 2.2}], "heat_capacity_weighted_anharmonic_linewidth_percent_of_frequency": 7.9, "cubic_forces_at_classical_thermal_displacements_percent_of_harmonic": 19, "four_phonon_percent_of_heat_carrying_phonons_scattering": 33, "tunnelling_percent_of_conductivity": 71}, "structure": {"cell": {"a": 11.492, "b": 6.965, "c": 13.044, "beta": 121.28}, "sites": [["Sn", "4g", 0.1314, 0.4574, 0.1754], ["Sn", "4g", 0.2191, 0.1782, 0.8918], ["Sn", "4g", 0.4254, 0.1276, 0.3305], ["Si", "4g", 0.1443, 0.0936, 0.5994], ["Si", "4g", 0.2542, 0.3205, 0.4525], ["Si", "4g", 0.4607, 0.3705, 0.843], ["O", "2a", 0, 0, 0], ["O", "2f", 0.5, 0.724, 0.25], ["O", "4g", 0.1257, 0.2273, 0.6944], ["O", "4g", 0.1527, 0.4677, 0.3476], ["O", "4g", 0.188, 0.2468, 0.5296], ["O", "4g", 0.253, 0.0732, 0.1667], ["O", "4g", 0.2862, 0.1359, 0.3946], ["O", "4g", 0.3563, 0.4505, 0.2824], ["O", "4g", 0.3943, 0.4402, 0.541], ["O", "4g", 0.3967, 0.1991, 0.8823]], "relaxed_in": "r²SCAN", "starting_structure": "a calculated one from the Materials Project"}, "ground_state": {"method": "r²SCAN", "program": "dft", "energy_above_hull_meV_per_atom": 38, "magnetic_order": "none"}, "notes_on_the_results": {"notes": ["The direction of the lowest principal value lies 3° from a.", "The conductivity would be 18% higher without four-phonon scattering, and unchanged in the relaxation-time approximation.", "Our own correction for the longest sound waves, which phono3py's mesh samples poorly, gives 4% of the conductivity.", "The grains' walls are taken to scatter every phonon. The conductivity in grains includes 0.66 W/(m K) of tunnelling, which was calculated again with the walls' scattering added to the modes' widths. The values by axis within one grain include tunnelling.", "Tunnelling isn't calculated again for the mean values without four-phonon scattering and with one isotope of each element, but is held at 0.66 W/(m K).", "By the fitted force constants, the lowest optical mode at Γ is 34 cm⁻¹, with 83% of its kinetic energy on Sn (32% on Sn2 and 31% on Sn3) and 13% on O; and the lowest mode of the waves that double the cell, at q = (1/2, 0, 0), is 24 cm⁻¹, with 72% of its kinetic energy on Sn (34% on Sn1 and 21% on Sn2) and 19% on O. Under 40 cm⁻¹ the fit can be off by tens of cm⁻¹, and can hide a weak instability. A mode can be low because its atoms are heavy, so these shares needn't show which atom is held most loosely.", "At 600 K its phonons are strongly damped. Heat then also shifts their frequencies, which is left out, and can change the value by a third or more.", "A separate calculation of its harmonic spectrum, by frozen waves, found no imaginary mode at its own wavevectors."]}, "run_times": {"this_property": ["Drawing of randomly displaced supercells: 11 s on 4 vCPUs (AMD EPYC).", "r²SCAN single point, 74 runs: from 10 s (180 atoms, 1 k-point) to 3.3 min (300 atoms, 2 k-points) on 16 vCPUs, summing to 67 min.", "r²SCAN DFPT permittivity and Born charges with their ground state (60 atoms, 16 k-points, further k-points of its own for the field's response): 6 s on one H100 GPU.", "phono3py and FourPhonon, phonon Boltzmann transport with three-phonon scattering and randomly sampled four-phonon processes, after a fit of force constants to given forces (60 atoms, 63 three-phonon q-points): 22 min on 32 vCPUs (AMD EPYC).", "Together these used 30 vCPU-hours and 6 s of an H100."]}}